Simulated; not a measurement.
{"material": "amorphous Si₈₇P₁₃ oxide", "family": "silicate glasses and oxynitrides", "design": {"base": "Si", "second": "P", "second_percent": 13, "third": null, "third_percent": 0, "fourth": null, "fourth_percent": 0, "nitrogen": 0}, "nominal_atomic_percent": {"O": 67.37, "P": 4.24, "Si": 28.38}, "method": "One cell of this glass, which learned potentials quenched from the melt and DFT then relaxed. One cell's values scatter about the glass's. Springs kept the hot anions from pairing. So fast a quench leaves more disorder than a real glass has, and the composition may really crystallise or unmix. VASP then calculated the cells in r²SCAN+rVV10 at one k-point, without spin. A cell counts as relaxed if no force is over 0.15 eV/Å. A learned potential proposes how the ions follow a strain or a field, and directions in which it slides are pinned. That can leave one cell's modulus a fifth too high. The moduli are Voigt's averages, an upper bound. Neighbours are counted within 1.32 times the cation's usual distance to its three nearest anions, and their means are over the cations. The mean bond length averages each kind of bond's median. The formation energy is from the elements' crystals and molecules, whose runs had their own cutoff and k-meshes, with no correction. The electrons' responses are plain r²SCAN's. The spectrum is of independent electrons on a finer mesh, with the empty bands raised by HSE06's shift. Tauc's line is fitted where α is 30,000 to 200,000 per cm, and no gap is given where it ends well below the cells' lowest transitions. The index is at 633 nm, from ε∞ in a finite field, with that spectrum's dispersion.", "check_against_measurements": {"summary": "Against measurements on dense films and bulk glasses of oxides and oxynitrides, this method's mean error, and its root-mean-square error in a change, were: density 1% low and 5% (45 cases); Young's modulus 18% low and 21% (29 cases); index 1% high and 3% (34 cases); dielectric constant κ 3% low and 37% (76 cases); Tauc gap 13% low and 23% (31 cases, and 1 with no value). Over amorphous materials of all sorts, they were 1% high and 2% for 50 bond lengths, and 1% high and 13% for 53 coordination numbers. No formation energy or thermal conductivity was compared.", "properties": {"density": {"bar": "met", "least_change_taken_as_resolved": "12%"}, "Young's modulus": {"bar": "missed, with an error in a change of 21% (23% among films), against a bar of 11% and 64% for predicting no change", "least_change_taken_as_resolved": "26%"}, "refractive index": {"bar": "missed, with an error in a change of 4.1% among films, against a bar of 3.5% and 19% for predicting no change", "least_change_taken_as_resolved": "7%"}, "dielectric constant κ": {"bar": "missed, with an error in a change of 37% (45% among films), against a bar of 15% and 90% for predicting no change", "least_change_taken_as_resolved": "57%"}, "Tauc gap": {"bar": "missed, with an error in a change of 23%, against a bar of 9% and 39% for predicting no change", "least_change_taken_as_resolved": "26%"}, "mean bond length": {"bar": "missed, with an error in a change of 2.7% among films, against a bar of 2% and 22% for predicting no change", "least_change_taken_as_resolved": "4%"}, "mean coordination number": {"bar": "missed, with an error in a change of 13% (15% among films), against a bar of 10% and 69% for predicting no change", "least_change_taken_as_resolved": "17%"}}}, "atoms_in_the_cell": {"O": 66, "P": 4, "Si": 28}, "density_g_per_cm3": 2.15, "youngs_modulus_gpa": 59.045, "mean_coordination": 4.031, "mean_bond_length_angstrom": 1.612, "formation_energy_ev_per_atom": -2.865, "bulk_modulus_gpa": 39.413, "shear_modulus_gpa": 23.612, "failures": [], "structure_from_the_learned_potential": {"cubic_cell_side_angstrom": 11.481, "positions_angstrom": {"O": [[4.854, 10.335, 5.527], [1.961, 3.246, 11.204], [6.314, 11.396, 9.858], [9.879, 8.911, 10.497], [11.023, 11.001, 9.254], [7.984, 8.439, 0.695], [7.489, 2.305, 8.686], [8.674, 10.101, 2.699], [6.991, 8.928, 9.739], [10.252, 2.094, 4.933], [1.743, 11.141, 0.946], [4.412, 5.977, 7.486], [1.504, 1.078, 3.049], [2.796, 7.295, 0.375], [10.764, 9.496, 4.064], [7.677, 10.745, 7.845], [7.17, 6.561, 10.75], [5.255, 9.817, 7.943], [7.694, 9.977, 5.188], [4.401, 4.257, 11.449], [10.416, 8.756, 1.64], [4.028, 3.798, 8.85], [9.454, 0.012, 6.234], [11.104, 6.759, 4.623], [3.453, 9.741, 10.963], [10.834, 6.241, 7.146], [3.713, 7.103, 2.773], [1.967, 5.468, 4.648], [5.579, 1.379, 7.682], [8.998, 4.969, 9.834], [9.993, 4.475, 5.386], [5.867, 3.833, 6.861], [0.105, 1.768, 0.897], [4.025, 0.667, 3.682], [3.565, 8.371, 7.026], [10.84, 11.155, 2.142], [9.944, 6.563, 0.272], [0.124, 1.927, 9.786], [6.135, 10.687, 3.216], [3.186, 3.942, 6.439], [11.299, 3.768, 3.302], [0.931, 9.341, 10.704], [5.325, 8.157, 0.191], [1.896, 0.155, 9.839], [2.683, 4.911, 1.676], [6.403, 8.071, 6.574], [7.719, 6.462, 8.141], [7.827, 2.226, 6.082], [10.948, 4.075, 11.267], [2.906, 3.024, 4.105], [3.845, 7.503, 9.525], [4.669, 7.91, 4.901], [0.74, 3.387, 5.635], [8.601, 6.605, 5.698], [3.687, 9.566, 3.304], [8.93, 8.711, 7.064], [0.002, 8.45, 8.435], [6.35, 4.581, 9.551], [8.172, 0.781, 4.019], [2.114, 8.006, 4.48], [1.859, 6.618, 7.964], [0.905, 0.918, 7.593], [11.429, 6.093, 9.671], [1.14, 6.79, 2.453], [5.448, 2.218, 10.363], [3.446, 2.361, 1.69]], "P": [[10.225, 9.844, 2.756], [10.962, 3.452, 4.69], [0.64, 0.663, 8.993], [3.569, 8.135, 3.923]], "Si": [[10.122, 6.074, 5.713], [11.166, 9.417, 9.68], [6.525, 10.166, 8.82], [7.855, 7.464, 6.873], [8.512, 10.208, 6.582], [4.402, 4.37, 7.381], [9.551, 8.13, 0.404], [7.561, 5.632, 9.512], [2.561, 6.499, 1.738], [7.642, 10.755, 3.779], [0.412, 2.78, 11.167], [3.127, 3.656, 0.769], [2.977, 1.764, 3.132], [8.927, 1.283, 5.364], [6.216, 1.38, 9.226], [4.695, 10.721, 3.977], [5.006, 8.988, 6.499], [6.724, 2.489, 7.217], [5.072, 3.762, 10.078], [6.83, 8.079, 11.094], [0.299, 6.855, 8.293], [3.857, 8.167, 10.984], [0.677, 0.554, 1.776], [2.034, 10.479, 10.996], [2.208, 3.963, 5.189], [3.398, 7.128, 8.008], [10.322, 5.424, 10.642], [1.12, 6.72, 4.075]]}}, "structure_relaxed_by_dft": {"cubic_cell_side_angstrom": 11.495, "positions_angstrom": {"O": [[4.876, 10.35, 5.533], [1.954, 3.247, 11.219], [6.328, 11.408, 9.862], [9.902, 8.919, 10.501], [11.055, 11.012, 9.25], [7.999, 8.448, 0.686], [7.486, 2.302, 8.695], [8.689, 10.121, 2.678], [7.005, 8.941, 9.745], [10.258, 2.114, 4.976], [1.749, 11.153, 0.951], [4.424, 5.991, 7.498], [1.504, 1.076, 3.06], [2.803, 7.317, 0.378], [10.751, 9.49, 4.058], [7.674, 10.743, 7.831], [7.179, 6.574, 10.751], [5.251, 9.824, 7.961], [7.736, 9.968, 5.175], [4.394, 4.26, 11.465], [10.429, 8.772, 1.63], [4.025, 3.818, 8.864], [9.473, 0.004, 6.251], [11.126, 6.783, 4.645], [3.463, 9.759, 10.972], [10.846, 6.246, 7.162], [3.712, 7.119, 2.783], [1.965, 5.481, 4.65], [5.568, 1.379, 7.693], [9.011, 4.982, 9.836], [10.015, 4.493, 5.392], [5.867, 3.834, 6.875], [0.106, 1.76, 0.899], [4.032, 0.673, 3.685], [3.564, 8.385, 7.036], [10.866, 11.154, 2.15], [9.959, 6.569, 0.266], [0.116, 1.915, 9.805], [6.151, 10.706, 3.228], [3.186, 3.961, 6.448], [11.308, 3.749, 3.318], [0.94, 9.358, 10.711], [5.335, 8.167, 0.182], [1.892, 0.163, 9.861], [2.675, 4.929, 1.67], [6.413, 8.094, 6.579], [7.711, 6.458, 8.141], [7.82, 2.206, 6.092], [10.956, 4.072, 11.273], [2.904, 3.031, 4.114], [3.852, 7.514, 9.536], [4.666, 7.919, 4.916], [0.738, 3.401, 5.65], [8.612, 6.616, 5.707], [3.705, 9.577, 3.314], [8.946, 8.711, 7.084], [0.014, 8.455, 8.443], [6.357, 4.58, 9.576], [8.211, 0.77, 4.027], [2.123, 8.026, 4.484], [1.866, 6.62, 7.979], [0.931, 0.937, 7.612], [11.446, 6.1, 9.685], [1.141, 6.816, 2.459], [5.435, 2.218, 10.368], [3.433, 2.372, 1.697]], "P": [[10.234, 9.85, 2.748], [10.974, 3.457, 4.71], [0.649, 0.668, 9.004], [3.577, 8.148, 3.932]], "Si": [[10.136, 6.09, 5.726], [11.19, 9.428, 9.682], [6.53, 10.175, 8.826], [7.858, 7.471, 6.884], [8.532, 10.206, 6.583], [4.404, 4.383, 7.392], [9.566, 8.137, 0.396], [7.567, 5.635, 9.519], [2.561, 6.518, 1.74], [7.667, 10.763, 3.774], [0.405, 2.775, 11.18], [3.117, 3.666, 0.771], [2.976, 1.768, 3.141], [8.943, 1.278, 5.385], [6.21, 1.378, 9.237], [4.708, 10.742, 3.984], [5.008, 9.001, 6.51], [6.719, 2.483, 7.225], [5.069, 3.767, 10.094], [6.842, 8.09, 11.101], [0.305, 6.858, 8.305], [3.865, 8.183, 10.994], [0.68, 0.549, 1.784], [2.043, 10.497, 11.012], [2.209, 3.976, 5.197], [3.404, 7.14, 8.018], [10.335, 5.426, 10.651], [1.12, 6.742, 4.083]]}}, "run_times": ["melt and quench on the learned potential PET-MAD-S 1.6 (with VASP's single points, to correct its pressure), 5 runs (98 atoms): 4,792 to 5,296 s each on 4 vCPUs (AMD EPYC).", "r²SCAN+rVV10 relaxation in VASP, 6 runs (98 atoms): 264 to 710 s each on 16 vCPUs (AMD EPYC, Intel Xeon).", "r²SCAN response to a field in VASP, 4 runs (98 atoms): 665 to 1,193 s each on 16 vCPUs (AMD EPYC, Intel Xeon).", "r²SCAN response to a field in VASP (again, by damped steps, as the Born charges had missed their sum rule), 2 runs (98 atoms): 2,846 to 2,872 s each on 16 vCPUs (AMD EPYC).", "r²SCAN+rVV10 force constants in VASP, 4 runs (98 atoms): 394 to 978 s each on 16 vCPUs (AMD EPYC, Intel Xeon).", "r²SCAN+rVV10 elastic constants in VASP, 6 runs (98 atoms): 728 to 1,284 s each on 16 vCPUs (AMD EPYC, Intel Xeon).", "HSE06 levels in VASP, 4 runs (98 atoms): 125 to 171 s each on 16 vCPUs (AMD EPYC, Intel Xeon).", "r²SCAN optical spectrum in VASP, 4 runs (98 atoms): 381 to 1,085 s each on 16 vCPUs (AMD EPYC).", "melt and quench on the learned potential PET-MAD-S 1.6 (98 atoms): 2,750 s on 4 vCPUs (Intel Xeon)."]}